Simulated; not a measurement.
{"property": "segregation of a dopant, solute or vacancy to a planar fault", "host": "Zr", "host_structure": "hcp", "fault": "I2 stacking fault on (0 0 0 1)", "guest": "Zn on a site of Zr", "series": ["Guests on sites of Zr at the I2 stacking fault on (0 0 0 1) in hcp Zr"], "definition": "A segregation energy is that of the cell with the guest at a site, less that with it at the reference, 11.6 Å from the fault's middle. A negative one means that the fault binds the guest.", "method": "r²SCAN, with plane waves and PAW, in a fixed periodic cell of 120 sites, in which the faults lie 26 Å apart and the guest 11.2 Å from its images. The learned potential PET-MAD, which knows no charge, relaxed 12 starts, with the guest or its neighbours pushed off each site. r²SCAN relaxed every atom, from each ideal site, keeping each start's symmetry. The plane waves faded out smoothly about a cutoff of 360 eV, with Gaussian smearing of 0.2 eV, and energies are taken to zero width. It was relaxed on 3×3×1 k-points, and its energy is on 6×6×2. The DFT code's search for lower electronic states ran on each final structure, on the coarser mesh, and included magnetic ones. PBEsol and RPBE repeated the main sites as single points on r²SCAN's structures, at 300 and 300 eV. The structures were scaled by 0.986 for PBEsol and 1.007 for RPBE, which brings the pure host to that functional's own volume. There is no spin–orbit coupling, and no vibration or temperature. Neighbours are listed out to 3.89 Å, or to 1.22 times the nearest one's distance if that is more.", "known_errors": "No segregation energy has been checked directly. The changes that they imply in an intrinsic fault's energy missed their check against four measured alloys of Cu and Ag, with 5 to 10% of solute: all fell, as measured, but the median error was 75% (8 mJ/m²), and the three of Cu fell too far. Wider or longer cells, or denser k-meshes, moved the energies of ten substitutional solutes in nonmagnetic elemental metals by 0.005 eV (5%) on average, and at most by 0.02. Larger cells weren't tried in compounds. A search with three times the starts and no symmetry changed one of 13 cases drawn at random, none of them an interstitial, by over 0.01 eV. That was Ni in TiN, by 0.06, which can leave its site in several directions. A metal's expansion is an estimate, corrected by the finer mesh's stress and a guessed stiffness, and can differ by 0.05 Å from its relaxed structure's.", "segregation_energy_on_the_site_nearest_the_fault's_middle_eV": {"r2SCAN": -0.111, "PBEsol": -0.067, "RPBE": -0.087}, "agreement": "The methods agree on the sign. They span 0.044, or 50% of their mean size.", "lowest_site_near_the_fault": {"height_ang": -3.88, "segregation_energy_eV": {"r2SCAN": -0.145, "PBEsol": -0.096, "RPBE": -0.109}}, "sites": [{"height_ang": -1.29, "segregation_energy_eV": {"r2SCAN": -0.111, "PBEsol": -0.067, "RPBE": -0.087}, "r2SCAN": {"without_the_guest": {"stacking": "cubic", "neighbours_ang": "6 Zr at 3.195, 6 Zr at 3.245"}, "neighbours_ang": "3 Zr at 3.123, 2 Zr at 3.131, 1 Zr at 3.143, 2 Zr at 3.173, 4 Zr at 3.179", "move_off_the_site_ang": 0.01, "segregation_on_the_coarser_mesh_eV": -0.167}}, {"height_ang": -3.88, "segregation_energy_eV": {"r2SCAN": -0.145, "PBEsol": -0.096, "RPBE": -0.109}, "r2SCAN": {"without_the_guest": {"stacking": "hexagonal", "neighbours_ang": "6 Zr at 3.195, 6 Zr at 3.245"}, "neighbours_ang": "3 Zr at 3.101, 3 Zr at 3.115, 2 Zr at 3.203, 4 Zr at 3.209", "move_off_the_site_ang": 0.01, "segregation_on_the_coarser_mesh_eV": -0.184}}, {"height_ang": -9.04, "segregation_energy_eV": {"r2SCAN": 0.011}, "r2SCAN": {"without_the_guest": {"stacking": "hexagonal", "neighbours_ang": "6 Zr at 3.185, 6 Zr at 3.245"}, "neighbours_ang": "3 Zr at 3.099, 3 Zr at 3.108, 6 Zr at 3.191", "move_off_the_site_ang": 0.01, "segregation_on_the_coarser_mesh_eV": 0.002}}, {"height_ang": -11.62, "role": "the reference", "stands_at_eV": 0.0, "r2SCAN": {"without_the_guest": {"stacking": "hexagonal", "neighbours_ang": "6 Zr at 3.187, 6 Zr at 3.245"}, "neighbours_ang": "6 Zr at 3.109, 6 Zr at 3.190", "move_off_the_site_ang": 0.0}}], "change_in_the_fault's_energy_for_each_percent_of_those_sites_mJ_per_m2": {"about": "It's an estimate for dilute guests spread at random, with no segregation. One part sums the energies on the 4 atomic planes of Zr nearest the fault, and is uncertain by about 0.8, from the reference alone. The other is from the clean fault's energies in the DFT code under biaxial strains of ±2%, as each per cent changes the lattice by −0.147%, taken as alike along all axes.", "r2SCAN": -10.2, "its_parts": {"from_the_sites": -9.0, "from_the_lattice": -1.2}}, "relaxation_volume_at_the_reference_from_the_cell's_pressure_r2SCAN_ang3": -10.4, "clean_fault_r2SCAN": {"energy_mJ_per_m2": 286, "expansion_along_the_normal_ang": 0.04, "volume_for_each_site_ang3": 23.54}, "perfect_crystal_r2SCAN": {"space_group": "P6_3/mmc (194)", "unstrained_cell_to_which_the_indices_refer": {"a_ang": 3.245, "b_ang": 3.245, "c_ang": 5.155, "alpha": 90.0, "beta": 90.0, "gamma": 120.0}, "bulk_modulus_at_fixed_shape_and_sites_GPa": 95}, "structures_r2SCAN": {"about": "The atoms are those nearest the guest, in Å from it, with z along the fault's normal.", "cell_ang": [[9.734, -5.62, 0.0], [0.0, 11.24, 0.0], [-1.622, -0.937, 25.819]], "at_a_height_of_-1.29_ang": ["Zn 0.000 0.000 0.000", "Zr 1.568 -0.909 -2.541", "Zr -0.003 1.813 -2.541", "Zr -1.575 -0.909 -2.541", "Zr 0.008 -1.834 2.537", "Zr -1.584 0.924 2.537", "Zr 1.604 0.926 2.540", "Zr 1.584 2.749 -0.005", "Zr 3.173 -0.002 -0.005", "Zr -1.590 -2.751 -0.003", "Zr -3.178 -0.001 -0.003", "Zr 1.588 -2.757 -0.004", "Zr -1.593 2.753 -0.004", "Zr -3.271 -1.888 2.604", "Zr 3.270 1.888 -2.609", "Zr -0.002 -3.777 -2.611", "Zr -3.272 1.887 -2.611", "Zr 3.288 -1.887 2.602", "Zr 0.009 3.791 2.602", "Zr 0.001 0.000 -5.124", "Zr -1.608 -0.928 5.153", "Zr 1.624 -0.929 5.152", "Zr 0.008 1.871 5.152", "Zr -1.620 -4.654 2.565", "Zr -4.840 0.924 2.565", "Zr 4.841 -0.935 -2.574", "Zr 1.611 4.660 -2.574", "Zr 1.639 -4.655 2.567", "Zr -3.211 3.747 2.567", "Zr 3.228 -3.731 -2.575"], "at_the_reference": ["Zn 0.000 0.000 0.000", "Zr 1.579 -0.912 2.516", "Zr 1.579 -0.912 -2.517", "Zr 0.000 1.824 2.516", "Zr 0.000 1.823 -2.517", "Zr -1.582 -0.913 2.517", "Zr -1.580 -0.912 -2.518", "Zr -1.560 -2.781 -0.002", "Zr -3.189 0.040 -0.002", "Zr 1.629 2.742 -0.002", "Zr 3.189 0.040 -0.002", "Zr 1.561 -2.783 -0.002", "Zr -1.630 2.743 -0.002", "Zr 3.268 1.887 2.590", "Zr -0.001 -3.774 2.589", "Zr 0.001 -3.774 -2.590", "Zr -3.269 1.886 2.589", "Zr -3.268 1.887 -2.590", "Zr 3.269 1.887 -2.590", "Zr -0.002 -0.001 5.085", "Zr 0.002 0.001 -5.094", "Zr -4.839 -0.919 2.564", "Zr -3.216 -3.731 2.564", "Zr 3.214 -3.732 2.566", "Zr 4.839 -0.919 -2.565", "Zr -1.625 4.649 2.566", "Zr 1.624 4.650 -2.565", "Zr 3.215 -3.732 -2.565", "Zr -1.624 4.650 -2.565", "Zr -4.845 -2.797 -0.003"]}, "run_times": ["r²SCAN relaxation of the perfect crystal, in the DFT code (2 atoms): 15 s on 8 vCPUs (AMD EPYC).", "r²SCAN relaxation of a fault, with single points of it and of the perfect crystal, in the DFT code (10 atoms): 122 s on 16 vCPUs (AMD EPYC).", "a search of a guest's sites and forms on the learned potential PET-MAD (120 atoms): 27 s on 16 vCPUs (AMD EPYC).", "r²SCAN runs of the wide cell without a guest, in the DFT code, 2 runs (120 atoms): 82 to 317 s each on 16 vCPUs (AMD EPYC, AMD EPYC 9755).", "r²SCAN relaxation and single point of a guest at one site, in the DFT code, 4 runs (120 atoms): 988 to 2,057 s each on 16 vCPUs (AMD EPYC, Intel Xeon, Intel Xeon 6975P-C).", "PBEsol search for the perfect crystal's volume, in the DFT code (2 atoms): 27 s on 8 vCPUs (Intel Xeon).", "PBEsol single points on r²SCAN's structures, in the DFT code, 3 runs (120 atoms): 649 to 879 s each on 16 vCPUs (AMD EPYC, Intel Xeon).", "RPBE search for the perfect crystal's volume, in the DFT code (2 atoms): 25 s on 8 vCPUs (Intel Xeon).", "RPBE single points on r²SCAN's structures, in the DFT code, 3 runs (120 atoms): 519 to 591 s each on 16 vCPUs (AMD EPYC)."]}